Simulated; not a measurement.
{"material": "amorphous SiO₂/largely crystalline HfO₂ with an oxide layer of 75% P and 25% Po", "family": "dipole layers between amorphous silica and largely crystalline hafnia", "design": {"dopant": "P", "codopant": "Po", "share": 25}, "added_cations_1e14_per_cm2": {"P": 5.44, "Po": 1.81}, "method": "Learned potentials made this structure. NEP89 quenched the two films, and PET-MAD relaxed them, and then, with every mass set to 25 u, melted the middle of the stack at 5000 K, held it at 3200 K for 4.5 ps, cooled it to 1400 K in 9 ps and then to 100 K, and relaxed it. r²SCAN at 500 eV (PAW, Γ point, dipole correction) then relaxed it for up to 12 steps, towards 0.12 eV/Å. Atoms tagged 0 stayed where the potentials put them, and those tagged 2 moved as one body. The undoped stacks' and crystalline oxides' values were calculated beforehand in the DFT code, with the same PAW files. A threshold shift is the vacuum step of a blank, which is the same stack with a layer of HfO₂, less this stack's. In trials with P alone, no chain of bonds joined the silica to the hafnia in 3 of 16 cells. The shift of such a cell is that of two separate faces with the oxide between them, and not of a bonded gate stack.", "check_against_measurements": "This method missed its check: for six elements, differences between mean shifts were 0.32 V off, where 0.25 was allowed and predicting no change gives 0.44. That supports a large change's direction, and not its size. The other quantities are unchecked. No measured shift was compared for P. No measured shift was compared for Po.", "limits": "There is no silicon channel, gate metal or fixed charge, and the layer was put at the interface by hand. The potentials have no explicit long-range electrostatics. PET-MAD's energies favour large dipoles more than r²SCAN's do, so it probably exaggerates differences between layers. The slab's free faces can set its gap. The melt's height is fixed by an assumed volume for each oxide, which the added thickness mostly repeats.", "note": "This is one small glass. Its step scatters from glass to glass by 0.6 to 1.2 V, depending on the layer, so only the mean of many is a prediction. A state's shares are as the DFT code divides it among the atoms, and another division would give other shares.", "zero_of_the_shifts": "The blank only adds HfO₂ to HfO₂, which should shift nothing, yet its vacuum step lies 0.26 ± 0.05 V from that of the stack with no layer, for an unknown cause. So the zero of these shifts is unsure by about that much, and those from the blank were mostly more negative than the measured ones.", "threshold_shift_of_all_cells_V": {"mean": -1.216, "standard_error": 0.086, "cells": 121, "mean_from_the_stack_with_no_layer": -0.967}, "r2SCAN": {"vacuum_step_hafnia_less_silica_eV": -0.477, "slab_gap_eV": 3.793, "highest_filled_state_shares": {"O": 0.95, "Si": 0.0, "Hf": 0.05, "P": 0.0, "Po": 0.0}, "lowest_empty_state_shares": {"O": 0.46, "Si": 0.0, "Hf": 0.03, "P": 0.01, "Po": 0.5}, "threshold_shift_V": -0.07, "largest_force_left_eV_per_angstrom": 0.042, "dopants": {"P": {"effective_coordination_number": 3.96, "oxygen_bond_angstrom": 1.54, "share_of_its_oxygens_on_Si": 0.21, "share_of_its_oxygens_on_Hf": 0.58}, "Po": {"effective_coordination_number": 3.29, "oxygen_bond_angstrom": 2.056, "share_of_its_oxygens_on_Si": 0.0, "share_of_its_oxygens_on_Hf": 0.57}}, "Si_O_Si_bridges": 44, "oxygens_on_one_Si": 8, "O_O_bonds": 0}, "structure_from_the_learned_potentials": {"cell_angstrom": [10.5, 10.5, 30.0], "elements": "O O Si Si O O O O O Si O O O Si Si Si O O Si O Si O O Si O Si O Si O O O O O O O Si Si O Si O Si Si Si O O O Si Si O Si O O O O Si O O Si O O O O O O Si O O O O O Si O Hf O O O O Hf Hf Hf O O O O O Hf O Hf O Hf O O O O Hf Hf O O Hf O O O Hf Hf Hf O O O O Hf O O Hf O O Hf Hf O O O O O O O O Hf O Hf O O O O Hf O O O Hf Hf O Hf O O Hf O O P Po O O O O O O O O Po P O O P O P O O P P O O O O O", "tags": "010111000101001111101011001110110110000000100001010000011011101101010011221212221111212121112222121211121222112221121122122111121112122122211212111111111111111111111111111", "positions_angstrom": [[4.548, 9.423, 6.188], [9.781, 3.493, 9.279], [1.286, 8.733, 8.797], [0.657, 2.681, 9.532], [2.322, 3.432, 12.2], [3.6, 1.739, 10.735], [8.358, 1.677, 8.358], [8.595, 7.397, 7.652], [8.01, 4.345, 7.464], [4.39, 5.534, 9.997], [7.079, 8.586, 5.699], [0.793, 1.842, 10.895], [4.397, 6.359, 8.575], [4.321, 5.8, 7.079], [5.361, 6.366, 12.657], [2.271, 1.883, 11.643], [8.927, 8.617, 10.15], [8.439, 4.836, 12.397], [9.452, 5.812, 11.572], [0.946, 1.65, 8.34], [9.343, 7.361, 9.125], [2.76, 8.645, 8.11], [5.942, 1.496, 9.594], [1.109, 7.152, 16.086], [8.089, 6.135, 5.472], [7.242, 4.876, 6.119], [6.241, 7.707, 12.914], [4.542, 2.354, 9.589], [1.894, 0.736, 16.782], [6.336, 0.711, 5.216], [5.42, 6.207, 11.046], [2.974, 5.712, 10.791], [6.229, 2.314, 7.256], [3.908, 6.528, 13.318], [1.552, 7.021, 14.532], [0.662, 1.818, 6.73], [0.393, 9.435, 6.123], [3.767, 2.085, 8.19], [6.037, 2.273, 5.658], [2.039, 2.406, 6.154], [8.977, 3.139, 7.927], [6.831, 1.205, 8.256], [1.483, 9.633, 11.818], [0.237, 0.528, 5.824], [6.647, 10.227, 7.635], [4.456, 2.57, 5.517], [3.451, 2.866, 6.773], [9.13, 8.742, 11.792], [1.895, 8.942, 5.681], [1.862, 4.605, 11.132], [9.952, 2.892, 6.645], [6.951, 3.549, 5.147], [3.434, 4.455, 7.055], [9.718, 8.455, 5.529], [8.378, 7.651, 6.064], [2.787, 3.106, 16.619], [1.747, 3.868, 9.673], [3.227, 8.516, 6.536], [10.395, 9.66, 12.146], [0.453, 5.21, 11.629], [2.17, 0.481, 12.441], [3.613, 6.975, 6.208], [6.1, 0.915, 16.68], [4.777, 3.961, 9.789], [6.135, 9.835, 6.138], [8.969, 6.049, 10.027], [0.512, 7.299, 8.974], [9.399, 7.242, 12.325], [0.296, 9.447, 7.736], [5.799, 5.492, 6.513], [2.855, 7.691, 13.81], [1.549, 9.49, 10.195], [1.525, 0.116, 23.324], [5.36, 8.87, 22.844], [9.3, 2.18, 19.927], [0.156, 0.119, 24.796], [4.351, 7.439, 20.168], [9.362, 1.865, 24.424], [1.524, 7.116, 23.322], [9.362, 8.864, 24.426], [8.195, 7.323, 17.79], [6.668, 3.51, 21.182], [1.27, 0.014, 21.253], [9.82, 2.001, 16.742], [5.405, 7.119, 24.803], [5.644, 8.895, 20.77], [8.216, 0.115, 24.852], [5.201, 5.516, 20.538], [2.636, 1.866, 23.04], [0.4, 5.367, 20.731], [6.579, 5.206, 19.089], [5.357, 7.033, 17.092], [0.157, 7.118, 24.797], [8.216, 3.616, 24.851], [4.109, 8.864, 24.428], [6.773, 7.116, 23.329], [9.057, 4.951, 20.675], [0.109, 5.371, 22.839], [0.547, 1.79, 20.592], [7.884, 1.866, 23.04], [0.052, 6.462, 18.919], [6.63, 2.053, 18.93], [10.31, 10.409, 16.919], [1.524, 3.616, 23.323], [4.917, 9.994, 15.572], [8.216, 7.115, 24.853], [5.405, 0.118, 24.801], [7.885, 5.367, 23.039], [6.577, 0.201, 21.259], [3.706, 7.479, 18.196], [7.887, 8.865, 23.04], [5.405, 3.618, 24.803], [4.108, 5.365, 24.429], [6.72, 8.905, 19.063], [1.28, 3.627, 21.198], [4.109, 1.864, 24.429], [8.033, 3.652, 19.68], [3.74, 5.463, 18.923], [0.11, 8.87, 22.84], [5.358, 5.37, 22.845], [1.228, 7.134, 21.209], [0.156, 3.617, 24.795], [2.964, 3.616, 24.851], [4.052, 9.488, 17.428], [2.137, 1.968, 19.371], [5.346, 1.77, 20.668], [0.999, 4.331, 18.511], [6.774, 0.115, 23.329], [4.225, 0.037, 20.243], [4.259, 3.516, 20.362], [0.423, 8.547, 16.468], [2.964, 0.115, 24.851], [0.574, 8.859, 20.33], [0.109, 1.87, 22.838], [2.638, 8.866, 23.036], [0.542, 0.009, 18.887], [9.361, 5.366, 24.425], [6.773, 3.616, 23.329], [5.358, 1.871, 22.845], [2.806, 0.091, 18.697], [2.235, 8.693, 19.171], [2.963, 7.115, 24.85], [3.062, 3.596, 18.6], [2.637, 5.366, 23.038], [9.06, 4.587, 17.941], [7.601, 4.771, 13.762], [6.899, 5.792, 17.071], [5.785, 3.46, 17.016], [2.268, 8.394, 12.468], [0.126, 5.812, 16.464], [5.558, 10.159, 13.407], [3.78, 1.189, 15.247], [6.764, 8.946, 15.047], [8.557, 9.79, 17.658], [6.513, 7.08, 21.266], [9.837, 2.162, 14.77], [10.424, 5.308, 17.916], [1.519, 2.152, 14.711], [7.987, 5.862, 14.721], [2.517, 1.819, 15.827], [7.709, 3.359, 14.273], [6.622, 9.092, 13.526], [6.106, 5.05, 13.289], [9.119, 8.611, 19.789], [5.765, 2.071, 17.597], [8.143, 8.654, 18.587], [7.901, 9.426, 12.671], [3.628, 8.695, 14.793], [9.838, 0.183, 14.894], [2.38, 6.803, 16.979], [4.346, 1.81, 18.261]]}, "structure_after_r2SCAN": {"cell_angstrom": [10.5, 10.5, 30.0], "elements": "O O Si Si O O O O O Si O O O Si Si Si O O Si O Si O O Si O Si O Si O O O O O O O Si Si O Si O Si Si Si O O O Si Si O Si O O O O Si O O Si O O O O O O Si O O O O O Si O Hf O O O O Hf Hf Hf O O O O O Hf O Hf O Hf O O O O Hf Hf O O Hf O O O Hf Hf Hf O O O O Hf O O Hf O O Hf Hf O O O O O O O O Hf O Hf O O O O Hf O O O Hf Hf O Hf O O Hf O O P Po O O O O O O O O Po P O O P O P O O P P O O O O O", "tags": "010111000101001111101011001110110110000000100001010000011011101101010011221212221111212121112222121211121222112221121122122111121112122122211212111111111111111111111111111", "positions_angstrom": [[4.548, 9.423, 6.188], [9.793, 3.49, 9.273], [1.286, 8.733, 8.797], [0.67, 2.684, 9.531], [2.347, 3.435, 12.186], [3.612, 1.744, 10.727], [8.358, 1.677, 8.358], [8.595, 7.397, 7.652], [8.01, 4.345, 7.464], [4.46, 5.517, 9.979], [7.079, 8.586, 5.699], [0.803, 1.86, 10.905], [4.397, 6.359, 8.575], [4.321, 5.8, 7.079], [5.563, 6.31, 12.579], [2.291, 1.883, 11.64], [8.991, 8.608, 10.124], [8.554, 4.685, 12.254], [9.5, 5.764, 11.494], [0.946, 1.65, 8.34], [9.356, 7.349, 9.105], [2.76, 8.645, 8.11], [5.947, 1.482, 9.592], [1.386, 7.099, 15.919], [8.089, 6.135, 5.472], [7.242, 4.876, 6.119], [6.504, 7.606, 12.841], [4.557, 2.346, 9.58], [2.188, 0.697, 16.619], [6.336, 0.711, 5.216], [5.557, 6.167, 10.968], [3.064, 5.683, 10.797], [6.229, 2.314, 7.256], [4.128, 6.521, 13.246], [1.755, 6.977, 14.347], [0.662, 1.818, 6.73], [0.393, 9.435, 6.123], [3.767, 2.085, 8.19], [6.037, 2.273, 5.658], [2.039, 2.406, 6.154], [8.977, 3.139, 7.927], [6.831, 1.205, 8.256], [1.604, 9.598, 11.781], [0.237, 0.528, 5.824], [6.647, 10.227, 7.635], [4.456, 2.57, 5.517], [3.451, 2.866, 6.773], [9.236, 8.686, 11.755], [1.895, 8.942, 5.681], [1.924, 4.6, 11.104], [9.952, 2.892, 6.645], [6.951, 3.549, 5.147], [3.434, 4.455, 7.055], [9.718, 8.455, 5.529], [8.378, 7.651, 6.064], [3.073, 3.075, 16.479], [1.779, 3.858, 9.652], [3.227, 8.516, 6.536], [10.543, 9.501, 12.17], [0.528, 5.253, 11.559], [2.208, 0.473, 12.42], [3.613, 6.975, 6.208], [6.381, 0.899, 16.429], [4.828, 3.946, 9.75], [6.135, 9.835, 6.138], [8.981, 6.018, 9.967], [0.512, 7.299, 8.974], [9.382, 7.168, 12.278], [0.296, 9.447, 7.736], [5.799, 5.492, 6.513], [3.06, 7.685, 13.676], [1.575, 9.533, 10.156], [1.955, -0.001, 23.092], [5.79, 8.753, 22.613], [9.652, 2.062, 19.735], [0.586, 0.002, 24.565], [4.717, 7.358, 19.959], [9.792, 1.748, 24.193], [1.954, 6.999, 23.091], [9.792, 8.747, 24.195], [8.526, 7.247, 17.557], [7.084, 3.365, 20.962], [1.693, -0.103, 21.009], [10.046, 1.949, 16.643], [5.835, 7.002, 24.571], [6.014, 8.802, 20.555], [8.646, -0.002, 24.621], [5.564, 5.443, 20.351], [3.066, 1.749, 22.809], [0.793, 5.253, 20.509], [6.922, 5.1, 18.906], [5.643, 6.91, 16.876], [0.587, 7.001, 24.566], [8.646, 3.499, 24.62], [4.539, 8.747, 24.196], [7.203, 6.999, 23.097], [9.451, 4.832, 20.461], [0.539, 5.254, 22.608], [0.894, 1.675, 20.404], [8.314, 1.749, 22.809], [0.356, 6.416, 18.733], [6.997, 1.988, 18.673], [10.614, 10.358, 16.765], [1.954, 3.499, 23.092], [5.105, 9.993, 15.417], [8.646, 6.998, 24.622], [5.835, 0.0, 24.57], [8.315, 5.25, 22.808], [6.976, 0.094, 21.016], [4.021, 7.377, 18.006], [8.317, 8.748, 22.809], [5.835, 3.5, 24.571], [4.538, 5.248, 24.197], [7.036, 8.788, 18.823], [1.688, 3.516, 20.959], [4.539, 1.747, 24.198], [8.422, 3.553, 19.461], [4.055, 5.383, 18.76], [0.54, 8.753, 22.609], [5.788, 5.253, 22.614], [1.625, 7.02, 20.981], [0.586, 3.5, 24.564], [3.394, 3.5, 24.62], [4.368, 9.427, 17.26], [2.459, 1.866, 19.162], [5.756, 1.674, 20.456], [1.315, 4.295, 18.346], [7.204, -0.002, 23.098], [4.6, -0.046, 20.037], [4.638, 3.417, 20.188], [0.712, 8.5, 16.3], [3.394, -0.002, 24.62], [0.906, 8.739, 20.146], [0.539, 1.754, 22.607], [3.068, 8.749, 22.805], [0.849, -0.1, 18.708], [9.791, 5.248, 24.194], [7.203, 3.499, 23.097], [5.788, 1.754, 22.613], [3.135, -0.009, 18.558], [2.565, 8.592, 18.976], [3.393, 6.998, 24.619], [3.4, 3.508, 18.465], [3.067, 5.249, 22.807], [9.381, 4.525, 17.734], [7.733, 4.56, 13.62], [7.206, 5.715, 16.909], [6.11, 3.437, 16.809], [2.51, 8.39, 12.32], [0.421, 5.756, 16.284], [5.646, 10.035, 13.194], [4.013, 1.201, 15.035], [6.929, 8.965, 14.908], [8.859, 9.718, 17.451], [6.896, 6.977, 21.031], [10.062, 2.147, 14.69], [10.733, 5.26, 17.74], [1.726, 2.172, 14.609], [8.197, 5.58, 14.624], [2.768, 1.809, 15.675], [7.822, 3.125, 14.047], [6.762, 9.048, 13.39], [6.254, 4.955, 13.191], [9.435, 8.529, 19.577], [6.09, 2.039, 17.378], [8.471, 8.564, 18.37], [8.026, 9.447, 12.562], [3.768, 8.7, 14.686], [10.088, 0.188, 14.728], [2.68, 6.746, 16.775], [4.688, 1.769, 18.067]]}, "run_times": ["melt and quench of 2 cells with the learned potential PET-MAD, 64 runs (171 atoms): 2,550 to 6,141 s each on 4 vCPUs (AMD EPYC, Intel Xeon).", "r²SCAN relaxation, 126 runs (171 atoms): 370 to 3,231 s each on 16 vCPUs (AMD EPYC, Intel Xeon).", "HSE06 single point, 4 runs (171 atoms): 713 to 1,000 s each on 16 vCPUs (AMD EPYC)."]}